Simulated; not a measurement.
{"title": "Co-reactant's ligand exchange, on α-cristobalite SiO₂(101) with 4.9 single silanols per nm²: first SiH₂(NEt₂)₂ binds at O–H and loses NEt₂ as HNEt₂; and in this step N₂H₄ replaces the grafted group's NEt₂ with NHNH₂, releasing HNEt₂", "sort": "co-reactant's ligand exchange", "process": "Steps of this sort occur in a co-reactant's half-cycle of atomic layer deposition. These molecules and this surface are one of many combinations that were calculated for comparison, and need not be a working process.", "equation": "O–SiH₂(NEt₂)* + N₂H₄ → O–SiH₂(NHNH₂)* + HNEt₂", "notation": "A star marks what is bound to the surface. The atoms before a grafted atom count the surface's hydrogens that its ligands have taken, and it may be bonded to more. NEt₂ is diethylamido.", "surface": "α-cristobalite SiO₂(101) with 4.9 single silanols per nm², carrying the product of O–H* + SiH₂(NEt₂)₂ → O–SiH₂(NEt₂)* + HNEt₂. Its Si atom is bonded to one O of the face's own", "molecules": ["SiH₂(NEt₂)₂, bis(diethylamino)silane (BDEAS)", "N₂H₄, hydrazine", "HNEt₂, diethylamine"], "series": [{"series": "on several surfaces: first SiH₂(NEt₂)₂ binds at X–H and loses NEt₂ as HNEt₂; and in this step N₂H₄ replaces the grafted group's NEt₂ with NHNH₂, releasing HNEt₂", "what_changes": "the surface", "here": "α-cristobalite SiO₂(101) with 4.9 single silanols per nm²"}, {"series": "on α-cristobalite SiO₂(101) with 4.9 single silanols per nm²: first SiH₂L₂ binds at O–H and loses L as HL; and in this step N₂H₄ replaces the grafted group's L with NHNH₂, releasing HL", "what_changes": "the ligand L", "here": "NEt₂"}, {"series": "on α-cristobalite SiO₂(101) with 4.9 single silanols per nm²: first SiH₂(NEt₂)₂ binds at O–H and loses NEt₂ as HNEt₂; and in this step HY replaces the grafted group's NEt₂ with Y, releasing HNEt₂", "what_changes": "the molecule HY", "here": "N₂H₄"}], "method": {"slab": "The slab was cut from the bulk crystal, with two sheets of tetrahedra. Its lowest layers are held at the bulk's places, and their cut bonds are capped with H. Its top was annealed with the learned potential PET-MAD-S 1.6, and r²SCAN+rVV10 then chose among several forms. The cell has r²SCAN+rVV10's own lattice constants. For this record DFT relaxed all but the 40 held atoms of the slab's 129 (Si₃₃C₄H₂₇NO₆₄), in a periodic cell of 12.86 by 12.86 Å at 99° (1.63 nm²) that is 27.5 Å high. Any DFT that went into making the slab beforehand, as for its lattice constants, was done in our DFT code, another plane-wave PAW code.", "dft": "Plane-wave PAW DFT in VASP 6.6.1, with a cutoff of 500 eV, the Γ point alone, Gaussian smearing of 0.01 eV and a dipole correction. Each gas is one molecule in a box, at the same cutoff. The PAW datasets are VASP's C_GW_new, H_GW, N_GW_new, O_GW_new and Si, whose projectors are applied in real space on slabs. Structures were converged on r²SCAN+rVV10's own forces, to 0.03 eV/Å unless a doubt says otherwise, by our optimiser, in which a learned potential only chooses the next point. Each energy is then a single point from a fresh start, with its total moment held at a whole number. Where a closed shell on a slab had orbitals that polarise easily, or a narrow gap, a start with opposed moments was tried too, and a triplet if that won, if the gap was narrow or, in r²SCAN+rVV10, if one atom had filled and empty levels close together. A molecule with a small gap was tried at other total moments. Other methods began from r²SCAN+rVV10's moments, and on a slab kept an open shell's total. The lowest state is given, and that search can miss a lower one. The values in HSE06-D3(BJ), rev-vdW-DF2 and RPBE are such single points on r²SCAN+rVV10's structures, and not those methods' own minima or saddles. RPBE has no dispersion term, so can put a state that dispersion binds, as it does a large adsorbed molecule, far too high. Short launches in RPBE start each run, seed its spins, and print the charges of r²SCAN+rVV10's orbitals, which they then hold still. Their energies and forces, of which VASP can warn, aren't used.", "search": "Paths were searched with the potential PET-MAD (PET-MAD-S 1.6, learned from r²SCAN without spin), with D3(BJ) added. From 3 choices of reacting atoms it relaxed 217 poses with the bonds half made, tried to climb from 33 of them to saddles, and drove the bonds from 20 other starts, and found 26 paths, repeats included. The choices were of these sorts: at the grafted Si, with the molecule's hydrogen going straight to the NEt₂; at the grafted Si, with the molecule's proton passed on by an OH bonded to one Si. A second learned potential made 157 further searches for saddles and relaxed 200 poses of the adsorbed gas. 5 of the lowest paths were then tried in DFT. The record gives one that runs downhill from the gas if there is one, and otherwise the lowest, preferring those without side reactions. Each saddle has a negative curvature in DFT, and was followed down on both sides. A lower path, or another reaction altogether, may exist. Any barrier between the gas and the path's start wasn't searched for in DFT.", "clusters": "A value “on a cluster” is the slab's in HSE06-D3(BJ), plus the named method's less HSE06-D3(BJ)'s on C4H21N3O2Si2, which is cut from each structure around the reacting atoms, with H on its 4 cut bonds. A gas is its own cluster. Those runs are PySCF's, all-electron and scalar-relativistic (X2C), with density fitting and no counterpoise correction. The functionals are in x2c-TZVPPall with added diffuse functions, and the VV10 and rVV10 terms are evaluated on densities that were converged without them. CCSD(T) is on restricted Hartree–Fock orbitals in x2c-TZVPPall, with a frozen core, and without the empty natural orbitals that MP2 and HSE06 hardly fill. MP2 adds those orbitals and the step to x2c-QZVPPall with diffuse functions, without extrapolating. Whatever the cluster leaves out, such as most of a molecule's binding by dispersion, stays the hybrid's. As a test of the cut, the change from r²SCAN+rVV10 to HSE06-D3(BJ) in the barrier differs by 0.01 eV between cluster and slab, or 1% of that value. In six other cases, ωB97M-V's values on a cluster lay a mean 0.07 eV (6%) from its values on the whole slab in our DFT code, mostly binding more, and 0.19 eV (25%) for one adsorption.", "zero_point_terms": "They are harmonic, from the vibrations of 20 atoms at and around the reacting bonds, with all the others held. Each is for r²SCAN+rVV10's own states, and needn't suit a method whose value is between others. None is given for a value whose free molecule isn't wholly among those atoms. DFT's are from central differences of 0.03 Å, which soften the turning of an X–H, so that a free H₂'s or HF's reads up to about 200i cm⁻¹. "}, "known_errors": ["This sort of step missed our check against measurements. Against 4 measured apparent activation energies, of silanes with silica's OH and of water with Al–CH₃, with zero-point terms added, r²SCAN+rVV10 was off by 0.27 eV on average (31% of their mean size), and too low in 2. On the same structures the error was 0.26 eV (30%) in HSE06-D3(BJ), 0.28 eV (33%) in rev-vdW-DF2, 0.48 eV (56%) in RPBE. Of 5 differences over 0.3 eV between those cases, r²SCAN+rVV10 had the right sign in 3, and was off by 0.45 eV (55%) on average. One reference was measured in supercritical CO₂, and one is our slope through two measured rates. No barrier of a metal precursor, or on a nitride, was checked. As a rough test of energies, one molecule's ligand exchanges in r²SCAN+rVV10 released this share of a whole cycle's measured heat, which includes the film's condensation: 72% for Al₂O₃. These checks, and any counts of repeated searches, are from calculations in our DFT code, another code. On our DFT code's structures for 81 cases, VASP's barriers and energies differed from that code's by a mean 0.016 eV in r²SCAN+rVV10 (1.4% of their mean size), by 0.009 eV or less in HSE06-D3(BJ) and RPBE (under 1%), and by 0.031 eV in rev-vdW-DF2 (3%). In the 38 quickest of 64 cases that were repeated whole, r²SCAN+rVV10's values differed by a median 0.013 eV (1%). But three of those searches ended with another path or site, and had values up to fourfold, or 1.5 eV, apart.", "In 97 random steps of this kind, searched with one potential, a second search with twice the tries found a path more than 0.1 eV lower, or one with no barrier, in 16, where barriers averaged 0.9 eV. Three slower ones hadn't ended, and neither search can find a mechanism that wasn't among its routes.", "In our DFT code, a finer k-mesh moved barriers and reaction energies by under 0.01 eV on average (under 1%), and by 0.17 eV at most.", "Energies are electronic ones, extrapolated to no smearing, with no zero-point, thermal or entropy terms and no spin–orbit coupling. They hold for this slab and coverage, and the slab's size wasn't varied for this case."], "doubts": ["Some of these results are doubtful; see the notes after them."], "reacting_bonds": {"site_and_mechanism": "at the grafted Si, with the molecule's proton passed on by an OH bonded to one Si", "bonds_to_form": ["Si112–N130", "H132–O98", "H102–N117"], "bonds_to_break": ["N130–H132", "O98–H102"], "bonds_free_to_break_or_stay": ["Si112–N117"]}, "outcome": "Two saddles were found on the path. The path's largest rise is from the adsorbed complex to the products apart.", "values": [{"quantity": "barrier", "definition": "The energy of saddle 2 less that of the adsorbed complex. It's the path's largest rise from a minimum to a later saddle. The path itself starts 0.26 eV above the latter, and no barrier between those two was calculated.", "eV": {"r²SCAN+rVV10": 0.72, "CCSD(T) on a cluster": 0.91, "HSE06-D3(BJ)": 0.83, "rev-vdW-DF2": 0.75, "RPBE": 1.11, "ωB97M-V on a cluster": 0.9}, "agreement": "The slab's 3 methods with dispersion span 0.11 eV, or 15% of r²SCAN+rVV10's value.", "zero_point_term_to_add_eV": {"r²SCAN+rVV10": -0.03}}, {"quantity": "saddle's energy from the gas", "definition": "The energy of saddle 2 less that of the reactants apart. It's negative where the saddle lies below the gas's level.", "eV": {"r²SCAN+rVV10": -0.18, "CCSD(T) on a cluster": 0.04, "HSE06-D3(BJ)": -0.05, "rev-vdW-DF2": -0.11, "RPBE": 0.75, "ωB97M-V on a cluster": 0.03}, "agreement": "The slab's 3 methods with dispersion agree on the sign, and span 0.13 eV, or 72% of r²SCAN+rVV10's value. RPBE, without dispersion, has the opposite sign to r²SCAN+rVV10. CCSD(T) on a cluster has the opposite sign to r²SCAN+rVV10.", "zero_point_term_to_add_eV": {"r²SCAN+rVV10": 0.07}}, {"quantity": "reverse barrier", "definition": "The energy of saddle 2 less that of the path's end. It's the largest such rise on the way back from the path's end.", "eV": {"r²SCAN+rVV10": 0.03, "CCSD(T) on a cluster": 0.09, "HSE06-D3(BJ)": 0.06, "rev-vdW-DF2": 0.02, "RPBE": 0.1, "ωB97M-V on a cluster": 0.1}, "agreement": "The slab's 3 methods with dispersion span 0.04 eV.", "zero_point_term_to_add_eV": {"r²SCAN+rVV10": -0.07}}, {"quantity": "largest rise", "definition": "Each method's own largest rise from one state to a later one, between the reactants and the products, among the states that it calculated. In r²SCAN+rVV10 it's from the adsorbed complex to the products apart.", "eV": {"r²SCAN+rVV10": 0.99, "CCSD(T) on a cluster": 1.02, "HSE06-D3(BJ)": 0.99, "rev-vdW-DF2": 0.98, "RPBE": 1.11, "ωB97M-V on a cluster": 1.0}, "agreement": "The slab's 3 methods with dispersion span 0.01 eV, or 1% of r²SCAN+rVV10's value."}, {"quantity": "adsorption energy", "definition": "The energy of the adsorbed complex less that of the reactants apart. It's negative where the gas binds, before it reacts. Only places near the reacting sites were searched.", "eV": {"r²SCAN+rVV10": -0.9, "CCSD(T) on a cluster": -0.88, "HSE06-D3(BJ)": -0.88, "rev-vdW-DF2": -0.86, "RPBE": -0.36, "ωB97M-V on a cluster": -0.87}, "agreement": "The slab's 3 methods with dispersion agree on the sign, and span 0.04 eV, or 4% of r²SCAN+rVV10's value. RPBE, without dispersion, has the same sign as r²SCAN+rVV10.", "zero_point_term_to_add_eV": {"r²SCAN+rVV10": 0.1}}, {"quantity": "reaction energy", "definition": "The energy of the products apart less that of the reactants apart. It's negative where the step releases energy. The surface after was relaxed from this path's end, and may not be in its lowest form.", "eV": {"r²SCAN+rVV10": 0.09, "CCSD(T) on a cluster": 0.14, "HSE06-D3(BJ)": 0.11, "rev-vdW-DF2": 0.12, "RPBE": -0.17, "ωB97M-V on a cluster": 0.13}, "agreement": "The slab's 3 methods with dispersion agree on the sign, and span 0.03 eV. RPBE, without dispersion, has the opposite sign to r²SCAN+rVV10."}, {"quantity": "reaction energy to the lowest product found", "definition": "The same equation's energy, to the lowest product of a separate search over sites and conformers, which a learned potential proposed and DFT relaxed. No path to that product was calculated. This case's series take this value. Its route or site, before it relaxed: at the grafted Si, with the molecule's hydrogen going straight to the NEt₂. In it Si112 is bonded to H113, H114, O105 and N130; N130 is bonded to H133, N131 and Si112.", "eV": {"r²SCAN+rVV10": -0.18, "HSE06-D3(BJ)": -0.17, "rev-vdW-DF2": -0.15, "RPBE": -0.54}, "agreement": "The slab's 3 methods with dispersion agree on the sign, and span 0.03 eV, or 17% of r²SCAN+rVV10's value. RPBE, without dispersion, has the same sign as r²SCAN+rVV10."}, {"quantity": "reaction energy before anything leaves", "definition": "The energy of the path's end less that of the reactants apart.", "eV": {"r²SCAN+rVV10": -0.22, "CCSD(T) on a cluster": -0.05, "HSE06-D3(BJ)": -0.11, "rev-vdW-DF2": -0.13, "RPBE": 0.65, "ωB97M-V on a cluster": -0.07}, "agreement": "The slab's 3 methods with dispersion agree on the sign, and span 0.11 eV, or 50% of r²SCAN+rVV10's value. RPBE, without dispersion, has the opposite sign to r²SCAN+rVV10.", "zero_point_term_to_add_eV": {"r²SCAN+rVV10": 0.14}}, {"quantity": "desorption energy of what leaves", "definition": "The energy of the products apart less that of the path's end. It includes the surface's relaxation afterwards, and no barrier to it was searched for.", "eV": {"r²SCAN+rVV10": 0.31, "CCSD(T) on a cluster": 0.2, "HSE06-D3(BJ)": 0.21, "rev-vdW-DF2": 0.26, "RPBE": -0.82, "ωB97M-V on a cluster": 0.21}, "agreement": "The slab's 3 methods with dispersion agree on the sign, and span 0.10 eV, or 32% of r²SCAN+rVV10's value. RPBE, without dispersion, has the opposite sign to r²SCAN+rVV10."}], "rate_constants": {"about": "log₁₀ of rates in s⁻¹ over one saddle at one site, by harmonic transition-state theory. Each takes its method's energies, and r²SCAN+rVV10's quantum vibrations of the atoms that the zero-point terms cover, with those under 50 cm⁻¹ raised to that. The spread is that of the methods with dispersion. It isn't the whole error, since tunnelling, other paths, anharmonic motion and the other atoms' entropy are left out. None is given where a barrier is too low for the theory, or from a molecule that the method binds by under 3kT. They haven't been checked against measurements, and aren't rates of growth or etching.", "tables": [{"of": "From the gas over saddle 2. It's for a free site and an ideal gas at 1 Torr, and holds while adsorbed molecules mostly desorb again. None is given where they would mostly fill the site. The products lie above this saddle, so the whole step can be far slower.", "rates": [{"celsius": 100, "log10_per_second": {"r²SCAN+rVV10": 1.6, "CCSD(T) on a cluster": -1.4, "HSE06-D3(BJ)": -0.2, "rev-vdW-DF2": 0.6, "RPBE": -11.0, "ωB97M-V on a cluster": -1.3}, "spread_in_decades": 3.0}, {"celsius": 200, "log10_per_second": {"r²SCAN+rVV10": 1.2, "CCSD(T) on a cluster": -1.2, "HSE06-D3(BJ)": -0.3, "rev-vdW-DF2": 0.4, "RPBE": -8.8, "ωB97M-V on a cluster": -1.1}, "spread_in_decades": 2.4}, {"celsius": 300, "log10_per_second": {"r²SCAN+rVV10": 0.9, "CCSD(T) on a cluster": -1.0, "HSE06-D3(BJ)": -0.3, "rev-vdW-DF2": 0.3, "RPBE": -7.3, "ωB97M-V on a cluster": -0.9}, "spread_in_decades": 1.9}, {"celsius": 400, "log10_per_second": {"r²SCAN+rVV10": 0.8, "CCSD(T) on a cluster": -0.9, "HSE06-D3(BJ)": -0.2, "rev-vdW-DF2": 0.3, "RPBE": -6.2, "ωB97M-V on a cluster": -0.8}, "spread_in_decades": 1.7}]}, {"of": "From the adsorbed complex over saddle 2. The molecule can desorb instead, so this doesn't rank gases by how readily they react. The products lie above this saddle, so the whole step can be far slower.", "rates": [{"celsius": 100, "log10_per_second": {"r²SCAN+rVV10": 2.3, "CCSD(T) on a cluster": -0.3, "HSE06-D3(BJ)": 0.8, "rev-vdW-DF2": 1.9, "RPBE": -3.0, "ωB97M-V on a cluster": -0.1}, "spread_in_decades": 2.6}, {"celsius": 200, "log10_per_second": {"r²SCAN+rVV10": 4.2, "CCSD(T) on a cluster": 2.1, "HSE06-D3(BJ)": 3.0, "rev-vdW-DF2": 3.9, "RPBE": 0.0, "ωB97M-V on a cluster": 2.3}, "spread_in_decades": 2.1}, {"celsius": 300, "log10_per_second": {"r²SCAN+rVV10": 5.4, "CCSD(T) on a cluster": 3.7, "HSE06-D3(BJ)": 4.4, "rev-vdW-DF2": 5.2, "RPBE": 1.9, "ωB97M-V on a cluster": 3.8}, "spread_in_decades": 1.7}, {"celsius": 400, "log10_per_second": {"r²SCAN+rVV10": 6.3, "CCSD(T) on a cluster": 4.8, "HSE06-D3(BJ)": 5.4, "rev-vdW-DF2": 6.1, "RPBE": 3.3, "ωB97M-V on a cluster": 4.9}, "spread_in_decades": 1.5}]}]}, "notes": ["Where two minima follow each other on the path, the saddle between them wasn't located. They can differ in conformation or in bonding.", "HSE06-D3(BJ)'s exact exchange is on VASP's coarser grid (PRECFOCK = Fast). "], "states": {"about": "All of these are r²SCAN+rVV10's, unless a key names another method. An atom's number is its place in the cell, and a bonded neighbour is any atom within about 1.3 times the sum of the covalent radii, which at a saddle can be a mere contact. Energies count from the surface before the step, with any arriving gas far away. An imaginary wavenumber is from DFT's curvature along a direction that the optimiser's model gave, so its size is roughly a lower limit. Stiff vibrations are the harmonic ones above 1300 cm⁻¹, of the atoms around the reacting bonds alone. A slab's gap and edges are those of the whole thin slab at its k-points, surface states and underside included, so they aren't the material's own. Where a molecule has no bound empty level, its LUMO is a state of its box. The dipole is the whole cell's, and is positive where its positive end is on top. Bader's charges are from VASP's smooth valence density, in basins that critic2 found, and in tests lay up to 0.23 e from those of our DFT code (about 6% of Si's, and 10% of H's). ", "in_order": [{"state": "the surface before the step", "is": "a minimum", "lengths_Å": {"H102–N117": 1.65, "O98–H102": 1.02, "Si112–N117": 1.75}, "bonded_neighbours_Å": {"O98": "H102 1.02, Si74 1.62", "H102": "O98 1.02", "Si112": "H114 1.48, H113 1.48, O105 1.63, N117 1.75", "N117": "C118 1.48, C116 1.49, Si112 1.75"}, "bader_charges_e": {"O98": -1.51, "H102": 0.65, "Si112": 2.89, "N117": -1.51}, "gap_eV": {"r²SCAN+rVV10": 5.19, "HSE06-D3(BJ)": 6.03}, "band_edges_from_the_vacuum_eV": {"r²SCAN+rVV10": {"highest_filled": -6.24, "lowest_empty": -1.05}, "HSE06-D3(BJ)": {"highest_filled": -6.91, "lowest_empty": -0.88}}, "dipole_e_Å": 0.4}, {"state": "the arriving gas", "is": "a molecule of N₂H₄", "lengths_Å": {"N130–H132": 1.02}, "stiff_vibrations_per_cm": [1328, 1666, 1680, 3418, 3430, 3524, 3530], "bonded_neighbours_Å": {"N130": "H133 1.01, H132 1.02, N131 1.43", "H132": "N130 1.02"}, "bader_charges_e": {"N130": -0.81, "H132": 0.4}, "homo_lumo_gap_eV": {"r²SCAN+rVV10": 5.76, "HSE06-D3(BJ)": 6.31}}, {"state": "the adsorbed complex", "is": "a minimum off the path, the lowest that was found with the gas whole, which may lie at another site", "energy_eV": -0.9, "lengths_Å": {"N130–H132": 1.02, "N130–H110": 1.73, "N131–H103": 1.74}, "bonded_neighbours_Å": {"H103": "O99 0.99", "H110": "O107 1.00", "N130": "H133 1.02, H132 1.02, N131 1.44", "N131": "H134 1.01, H135 1.02, N130 1.44", "H132": "N130 1.02"}, "bader_charges_e": {"H103": 0.69, "H110": 0.69, "N130": -0.85, "N131": -0.81, "H132": 0.42, "sum over the atoms from the gas": 0.11}, "gap_eV": {"r²SCAN+rVV10": 5.28, "HSE06-D3(BJ)": 5.83}, "dipole_e_Å": 0.88}, {"state": "the path's start", "is": "a minimum", "energy_eV": -0.64, "lengths_Å": {"Si112–N130": 3.68, "H132–O98": 4.8, "H102–N117": 1.75, "N130–H132": 1.01, "O98–H102": 1.0, "Si112–N117": 1.74}}, {"state": "saddle 1", "is": "a saddle", "energy_eV": -0.2, "lengths_Å": {"Si112–N130": 2.16, "H132–O98": 1.72, "H102–N117": 1.12, "N130–H132": 1.05, "O98–H102": 1.43, "Si112–N117": 1.87}, "angles_deg": {"H132–N130–Si112": 110, "N117–Si112–N130": 84, "N130–H132–O98": 149, "H102–O98–H132": 73, "O98–H102–N117": 173, "Si112–N117–H102": 106}, "bonded_neighbours_Å": {"O98": "Si74 1.58", "H102": "N117 1.12", "Si112": "H113 1.50, H114 1.50, O105 1.64, N117 1.87, N130 2.16", "N117": "H102 1.12, C118 1.49, C116 1.50, Si112 1.87", "N130": "H133 1.02, H132 1.05, N131 1.45, Si112 2.16", "H132": "N130 1.05"}, "bader_charges_e": {"O98": -1.53, "H102": 0.56, "Si112": 2.9, "N117": -1.42, "N130": -1.0, "H132": 0.56}, "gap_eV": {"r²SCAN+rVV10": 5.45, "HSE06-D3(BJ)": 6.05}, "dipole_e_Å": 0.98}, {"state": "intermediate 1", "is": "a minimum", "energy_eV": -0.2, "lengths_Å": {"Si112–N130": 2.15, "H132–O98": 1.68, "H102–N117": 1.11, "N130–H132": 1.06, "O98–H102": 1.46, "Si112–N117": 1.87}}, {"state": "intermediate 2", "is": "a minimum", "energy_eV": -0.22, "lengths_Å": {"Si112–N130": 2.04, "H132–O98": 1.51, "H102–N117": 1.07, "N130–H132": 1.09, "O98–H102": 1.61, "Si112–N117": 1.9}}, {"state": "saddle 2", "is": "a saddle", "energy_eV": -0.18, "lengths_Å": {"Si112–N130": 1.94, "H132–O98": 1.2, "H102–N117": 1.04, "N130–H132": 1.28, "O98–H102": 1.82, "Si112–N117": 1.95}, "angles_deg": {"H132–N130–Si112": 108, "N117–Si112–N130": 86, "N130–H132–O98": 165, "H102–O98–H132": 72, "O98–H102–N117": 154, "Si112–N117–H102": 107}, "imaginary_wavenumber_per_cm": 388, "bonded_neighbours_Å": {"O98": "H132 1.20, Si74 1.59", "H102": "N117 1.04", "Si112": "H113 1.50, H114 1.51, O105 1.66, N130 1.94, N117 1.95", "N117": "H102 1.04, C118 1.50, C116 1.50, Si112 1.95", "N130": "H133 1.02, H132 1.28, N131 1.44, Si112 1.94", "H132": "O98 1.20, N130 1.28"}, "bader_charges_e": {"O98": -1.52, "H102": 0.51, "Si112": 2.91, "N117": -1.34, "N130": -1.08, "H132": 0.59}, "gap_eV": {"r²SCAN+rVV10": 5.44, "HSE06-D3(BJ)": 5.99}, "dipole_e_Å": 0.91}, {"state": "the path's end", "is": "a minimum", "energy_eV": -0.22, "lengths_Å": {"Si112–N130": 1.88, "H132–O98": 1.04, "H102–N117": 1.03, "N130–H132": 1.56, "O98–H102": 2.02, "Si112–N117": 1.98}, "bonded_neighbours_Å": {"O98": "H132 1.04, Si74 1.61", "H102": "N117 1.03", "Si112": "H113 1.50, H114 1.52, O105 1.67, N130 1.88, N117 1.98", "N117": "H102 1.03, C118 1.49, C116 1.50, Si112 1.98", "N130": "H133 1.02, N131 1.44, Si112 1.88", "H132": "O98 1.04"}, "bader_charges_e": {"O98": -1.53, "H102": 0.49, "Si112": 2.91, "N117": -1.32, "N130": -1.1, "H132": 0.66}, "gap_eV": {"r²SCAN+rVV10": 5.2, "HSE06-D3(BJ)": 5.78}, "dipole_e_Å": 0.81}, {"state": "the surface after the step", "is": "a minimum", "lengths_Å": {"Si112–N130": 1.75, "H132–O98": 0.98, "N130–H132": 1.81}, "stiff_vibrations_per_cm": [1459, 1661, 2202, 2258, 3278, 3406, 3461, 3501], "bonded_neighbours_Å": {"O98": "H132 0.98, Si74 1.61", "Si112": "H113 1.48, H114 1.48, O105 1.62, N130 1.75", "N130": "H133 1.02, N131 1.43, Si112 1.75", "H132": "O98 0.98"}, "bader_charges_e": {"O98": -1.51, "Si112": 2.88, "N130": -1.2, "H132": 0.67}, "gap_eV": {"r²SCAN+rVV10": 6.1, "HSE06-D3(BJ)": 6.78}, "band_edges_from_the_vacuum_eV": {"r²SCAN+rVV10": {"highest_filled": -7.02, "lowest_empty": -0.93}, "HSE06-D3(BJ)": {"highest_filled": -7.77, "lowest_empty": -0.99}}, "dipole_e_Å": 0.52}, {"state": "the leaving gas", "is": "a molecule of C₄H₁₁N", "lengths_Å": {"H102–N117": 1.02}, "bonded_neighbours_Å": {"H102": "N117 1.02", "N117": "H102 1.02, C118 1.46, C116 1.46"}, "bader_charges_e": {"H102": 0.4, "N117": -1.14}, "homo_lumo_gap_eV": {"r²SCAN+rVV10": 5.13, "HSE06-D3(BJ)": 5.59}}]}, "structures": {"about": "Positions in Å of the reacting groups and the atoms that hold them, with the vacuum along +z. The slab is periodic in its plane, so two bonded atoms may be printed a cell apart. The minima and saddles are r²SCAN+rVV10's.", "the path's start": "Si74 1.19 10.63 12.38; O98 1.26 11.29 13.84; H102 1.95 11.03 14.51; O105 4.85 11.53 14.17; Si112 4.50 11.21 15.72; H113 5.47 10.19 16.17; H114 4.60 12.44 16.54; C115 1.32 8.61 15.87; C116 2.76 9.12 15.97; N117 2.88 10.60 15.93; C118 2.01 11.32 16.88; C119 2.26 10.98 18.35; H120 0.81 9.03 15.00; H121 0.74 8.86 16.76; H122 1.34 7.53 15.77; H123 3.22 8.72 16.88; H124 3.34 8.73 15.13; H125 2.16 12.39 16.71; H126 0.97 11.12 16.62; H127 2.08 9.92 18.55; H128 3.29 11.20 18.64; H129 1.59 11.56 18.99; N130 4.47 14.80 14.91; N131 3.33 15.07 15.74; H132 4.22 15.06 13.96; H133 5.26 15.39 15.17; H134 3.30 16.05 16.03; H135 3.44 14.51 16.58", "saddle 1": "Si74 1.19 10.63 12.52; O98 1.29 11.20 13.99; H102 2.09 10.68 15.06; O105 4.87 11.64 14.22; Si112 4.29 11.46 15.75; H113 5.24 10.39 16.20; H114 4.50 12.45 16.85; C115 1.77 8.10 15.76; C116 3.03 8.95 15.73; N117 2.76 10.41 15.92; C118 1.97 10.69 17.15; C119 2.66 10.23 18.43; H120 1.00 8.51 15.09; H121 1.34 8.01 16.76; H122 2.01 7.10 15.41; H123 3.76 8.62 16.47; H124 3.52 8.86 14.76; H125 1.79 11.76 17.19; H126 0.99 10.21 17.04; H127 2.78 9.15 18.46; H128 3.64 10.69 18.54; H129 2.05 10.53 19.29; N130 2.89 13.00 15.16; N131 2.51 14.04 16.08; H132 2.03 12.55 14.74; H133 3.30 13.48 14.36; H134 3.36 14.37 16.52; H135 1.97 13.61 16.83", "saddle 2": "Si74 1.19 10.61 12.48; O98 1.22 11.17 13.97; H102 1.96 10.58 15.53; O105 4.89 11.68 14.25; Si112 4.19 11.59 15.76; H113 5.19 10.58 16.25; H114 4.31 12.56 16.91; C115 2.00 7.95 15.78; C116 3.12 8.95 15.66; N117 2.76 10.32 16.14; C118 2.29 10.35 17.56; C119 3.32 9.84 18.55; H120 1.09 8.31 15.30; H121 1.77 7.69 16.82; H122 2.29 7.03 15.27; H123 4.03 8.64 16.18; H124 3.40 9.08 14.61; H125 2.03 11.38 17.80; H126 1.37 9.76 17.62; H127 3.56 8.79 18.39; H128 4.24 10.42 18.50; H129 2.91 9.93 19.56; N130 2.79 12.73 15.05; N131 1.95 13.42 16.00; H132 2.00 12.00 14.36; H133 3.19 13.43 14.44; H134 2.49 13.59 16.85; H135 1.17 12.81 16.22", "the path's end": "Si74 1.18 10.58 12.43; O98 1.14 11.13 13.95; H102 1.90 10.66 15.76; O105 4.92 11.69 14.26; Si112 4.19 11.62 15.77; H113 5.15 10.56 16.23; H114 4.39 12.57 16.93; C115 1.90 8.03 15.84; C116 3.04 9.01 15.69; N117 2.74 10.36 16.26; C118 2.41 10.34 17.72; C119 3.53 9.81 18.60; H120 0.97 8.42 15.42; H121 1.73 7.74 16.88; H122 2.14 7.12 15.29; H123 3.96 8.65 16.13; H124 3.25 9.18 14.63; H125 2.18 11.37 18.00; H126 1.50 9.75 17.85; H127 3.76 8.77 18.37; H128 4.44 10.40 18.49; H129 3.20 9.86 19.64; N130 2.82 12.71 15.09; N131 2.01 13.43 16.03; H132 1.83 11.84 14.26; H133 3.20 13.41 14.45; H134 2.56 13.64 16.87; H135 1.23 12.84 16.31"}, "notes_on_the_results": {"doubts": ["At the path's end what is to leave is still bonded to an overfull atom (Si112–N117). No sound way on from there was found, so a higher saddle may follow."]}, "run_times": ["search for the lowest product with the learned potential PET-MAD and D3(BJ), 2 runs (135 to 145 atoms): 812 to 1,107 s each on 16 vCPUs (AMD EPYC).", "first guesses at the step's saddles with the learned potential PET-MAD and D3(BJ), 2 runs (135 to 145 atoms): 609 to 713 s each on 16 vCPUs (AMD EPYC).", "relaxations with a learned potential, and not DFT, 3 runs (119 to 135 atoms): 49 to 60 s each on one shared H100.", "checks of the proposed structures with the learned potential PET-MAD and D3(BJ), 3 runs (135 to 145 atoms): 71 to 299 s each on 8 vCPUs (AMD EPYC, Intel Xeon).", "search for the step's paths with the learned potential PET-MAD and D3(BJ) (135 atoms): 5,836 s on 16 vCPUs (Intel Xeon).", "searches for saddles and their ends with a learned potential, and not DFT, 3 runs (135 atoms): 17 to 367 s each on one shared H100.", "single points of a molecule or a capped cluster in HSE06-D3(BJ), ωB97M-V, r²SCAN+rVV10, in a triple-zeta basis, in PySCF, 4 runs (6 to 26 atoms): 22 to 184 s each on 8 vCPUs (AMD EPYC).", "CCSD(T) of a molecule or a capped cluster in a triple-zeta basis, with MP2 in a quadruple-zeta one, in PySCF (26 atoms): 947 s on 16 vCPUs (AMD EPYC).", "CCSD(T) of a molecule or a capped cluster in a triple-zeta basis, with MP2 in a quadruple-zeta one, in PySCF, 3 runs (6 to 16 atoms): 12 to 197 s each on 8 vCPUs (AMD EPYC, Intel Xeon).", "single points of a molecule or a capped cluster in HSE06-D3(BJ), ωB97M-V, r²SCAN+rVV10, in a triple-zeta basis, in PySCF, 4 runs (32 atoms): 168 to 222 s each on 16 vCPUs (AMD EPYC, Intel Xeon).", "CCSD(T) of a molecule or a capped cluster in a triple-zeta basis, with MP2 in a quadruple-zeta one, in PySCF, in which at least one calculation stopped for want of memory, 4 runs (32 atoms): 94 to 107 s each on 16 vCPUs (Intel Xeon).", "CCSD(T) of a molecule or a capped cluster in a triple-zeta basis, with MP2 in a quadruple-zeta one, in PySCF, 4 runs (32 atoms): 1,303 to 2,063 s each on 32 vCPUs (AMD EPYC, Intel Xeon)."]}